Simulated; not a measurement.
{"formula": "La2AgAuZn4", "space_group": "Amm2", "property": "orbital make-up of the electronic states", "method": {"name": "r²SCAN, with Löwdin's projections of the states", "program": "our DFT code", "known_error": "In our tests on 61 crystals, our DFT code and VASP agreed within 0.05 eV on a centre and 1 point on a share nine times in ten, but another choice of orbitals often changes a share by 10 to 60% of itself, and typically moves a centre by 0.1 eV, or by 0.3 for an early metal's d and 0.7 for a metal's p."}, "notes": ["Our DFT code projects the states on free atoms' orbitals, made orthogonal by Löwdin's method, and our own script averages over energy, so counts and shares are approximate.", "A shell's centre is the mean energy of the middle 80% of its filled states, over all its element's atoms, and its marks are the means around their 10% and 90% points. Its count includes its share of the bonds, so a formally empty shell has one too.", "In our tests against measurement (in arXiv:1505.05245 and arXiv:2007.11150), r²SCAN put the d states of Zn and Cd 1.6 to 3.2 eV too high.", "Energies are from the Fermi level, and states are counted down to −12 eV, or −17 for La 5d and Zn 3d. A shell may have gaps between its marks, so its centre is a mean and needn't be a level. Weight in a distant band can pull a mark far out, and the centre too.", "Densities of states are of both spins, and are converged to about 5%, except beside narrow peaks and in dips. Those at the Fermi level are averaged over about 0.1 eV, so beside a steep edge they take in its tail.", "The d shell of La is wide enough to take in part of the neighbours' states, so its weight in the filled states and at the Fermi level can be too high.", "The f shell of La is empty in the free atom, so its count is mixed in from other states, and its weight in the filled states and at the Fermi level depends much on the projection.", "These states are calculated without spin–orbit coupling, which would split Au 5d."], "caution": "Some of these results are doubtful; see the notes after them.", "values": {"filled_shells": {"La 5d": {"electrons_per_atom": 2.8, "centre_eV": -2.22, "lower_mark_eV": -6.1, "upper_mark_eV": -0.2}, "La 4f": {"electrons_per_atom": 0.2, "centre_eV": -1.64, "lower_mark_eV": -5.6, "upper_mark_eV": -0.2}, "Ag 4d": {"electrons_per_atom": 9.7, "centre_eV": -5.25, "lower_mark_eV": -6.1, "upper_mark_eV": -4.6}, "Au 5d": {"electrons_per_atom": 9.6, "centre_eV": -4.92, "lower_mark_eV": -6.0, "upper_mark_eV": -4.0}, "Zn 3d": {"electrons_per_atom": 10.0, "centre_eV": -7.4, "lower_mark_eV": -7.7, "upper_mark_eV": -7.0}}, "states_at_the_fermi_level_per_eV_per_atom": 0.59, "mean_states_per_eV_per_atom_in_ranges_from_the_fermi_level": {"−1.5 to 0 eV": 0.47, "−0.3 to 0 eV": 0.6, "0 to 0.3 eV": 0.62, "0 to 1.5 eV": 0.48}, "shares_at_the_fermi_level_percent": {"La 5d": 50, "La 4f": 5, "Au 5d": 1, "Ag 4d": 1, "Zn 3d": 1, "the rest": 41}, "states_at_the_fermi_level_per_eV_per_atom_of_its_element": {"La 5d": 1.18, "La 4f": 0.13, "Ag 4d": 0.044, "Au 5d": 0.068, "Zn 3d": 0.01}}, "structure": {"cell": {"a": 6.847, "b": 4.705, "c": 10.269}, "sites": [["La", "2a", 0, 0, 0], ["La", "2b", 0.5, 0, 0.1919], ["Ag", "2a", 0, 0, 0.2984], ["Au", "2b", 0.5, 0, 0.8939], ["Zn", "4c", 0.185, 0, 0.7164], ["Zn", "4c", 0.3145, 0, 0.4761]], "relaxed_in": "r²SCAN", "starting_structure": "a calculated one from the Open Quantum Materials Database"}, "ground_state": {"method": "r²SCAN", "program": "our DFT code", "energy_above_hull_meV_per_atom": 34, "magnetic_order": "none"}, "notes_on_the_results": {"notes": ["Within 1.5 eV of the Fermi level the density of states, per eV and atom and averaged over about 0.1 eV, is highest (0.86) at +0.35 eV. It stays above half of that from −0.83 to +0.58 eV. Within 1.5 eV of the Fermi level it is lowest (0.25) at +0.75 eV.", "The rest of the states lies in shells that aren't named, such as most elements' outer s, or in no orbital, as between the atoms. At the Fermi level it is so large that the named shells are a poor description. Most metals' empty p shells aren't projected on, so their neighbours' counts and shares take in part of that weight."]}, "run_times": {"this_property": ["Our DFT code, r²SCAN single point with density of states (8 atoms, 320 k-points, 2,250-point k-mesh for the density of states): 46 s on 16 vCPUs (AMD EPYC)."]}}